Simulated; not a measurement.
{"formula": "BaInSn", "space_group": "P3m1", "property": "optical response and colour of a metal", "method": {"name": "r²SCAN", "program": "dft", "known_error": "In our tests on 21 metals, its reflectance near 633 nm missed the measured one by 4 percentage points in the median, but by 19 to 28 in copper, TiN and AuAl₂, and in an earlier test by 38 in VN."}, "notes": ["The spectrum is that of independent particles, without local fields or spin–orbit coupling. The free electrons' damping isn't calculated, but taken as 0.1 eV. The transitions between bands are smeared by 0.1 eV, and their lifetimes, which would smooth peaks and dips, are left out.", "A reflectance is a flat surface's at normal incidence, and the colour is that of its mirror reflection in daylight. They and ε are means over polarisations. The film is free-standing and has that mean ε, and the sunlight is AM1.5G. The sphere is far smaller than the wavelength, and a value for a range is a mean over photon energy. The dip is the lowest clear local minimum from 390 to 750 nm, and its place is only rough.", "The lowest plasmon is taken as the first energy at which ε₁ rises through zero with an ε₂ under 2, or under 5 if that zero is sharp. The strongest peak of energy loss can lie far higher. Over 8 eV ε₁ often grazes zero, so the plasmon can be many eV wide, and another zero could have counted. Its energy hasn't been tested against measurement."], "caution": "The crystal's structure or ground state is in some doubt; see the notes after the results.", "structure": {"cell": {"a": 4.837, "c": 5.271}, "sites": [["Ba", "1a", 0, 0, 0], ["In", "1b", "1/3", "2/3", 0.4297], ["Sn", "1c", "2/3", "1/3", 0.5637]], "relaxed_in": "r²SCAN", "starting_structure": "a calculated one from the Alexandria database"}, "values": {"unscreened_plasma_energy_of_free_electrons_eV": 3.17, "polarisation_of_plasmon_and_onset": "none, as they are those of the mean ε", "lowest_plasmon_eV": 10.31, "interband_onset_eV": 0.48, "reflectance_percent": {"450 nm": 44, "550 nm": 37, "633 nm": 45, "650 nm": 47}, "permittivity_at_633_nm": {"ε1": 2.1, "ε2": 16}, "dip_in_reflectance": {"wavelength_nm": 560, "reflectance_percent": 37}, "interband_ε2": {"0.5 eV": 1.5, "0.75 eV": 6.9, "1 eV": 7.1, "1.25 eV": 9.4, "1.5 eV": 20, "2 eV": 15, "3 eV": 13, "5 eV": 6.3}, "colour_CIELAB": {"L*": 69, "a*": 6, "b*": -4, "C*": 7}, "sunlight_absorbed_by_an_opaque_piece_percent": 56, "daylight_through_a_10_nm_film_percent": 34, "width_of_hyperbolic_range_eV": 0.0, "absorption_of_a_small_sphere_in_water_um2_per_um3": {"400 to 700 nm": 14, "700 to 1350 nm": 4.8}, "mean_interband_ε2_from_800_to_2500_nm": 9.2}, "ground_state": {"method": "r²SCAN", "program": "dft", "energy_above_hull_meV_per_atom": 28, "magnetic_order": "none"}, "notes_on_the_results": {"notes": ["The free electrons' plasma energy is 3.17 eV (3.1 across c and 3.2 along c). The mean ε₁ first rises through zero at 0.68 eV, but with an ε₂ of 9.7 that is too damped to count as a plasmon. The lowest zero that is sharp, or has little loss, is the plasmon at 10.31 eV.", "Up to 8 eV, the mean ε₂ of the transitions between bands has local peaks of 20 at 1.6 eV and 14 at 2.7 eV. It first reaches 1 at 0.48 eV. A clear window, in which it stays under 1 just above the plasmon, is looked for only where the plasmon lies under 5 eV.", "At 633 nm, by axis, ε is 1.8 + 20i across c and 2.6 + 7.1i along c. Depending on the polarisation, it reflects 52% across c and 31% along c, a contrast of 21 points.", "Between 0.5 and 5 eV, a small sphere of it in water absorbs with its most prominent peak at 0.83 eV, where its cross-section for each volume is 8.9 μm² per μm³ and ε is −2.8 + 4.4i for the polarisation that absorbs most. By 5 eV that cross-section has risen further, to 90. The sphere's plasmon needs ε₁ near −3.5 and a small ε₂.", "From 3.04 eV to 4.66 eV, ε₁ is negative for one polarisation and positive for another, and that is the widest of several such stretches. But to count as hyperbolic it has to be larger in size than ε₂ in both, and no such range is 0.05 eV wide. Within that stretch it comes nearest at 3.65 eV, where ε is −6.1 + 12i across c and 6.1 + 11i along c.", "The remaining notes are on the crystal's structure and ground state.", "The crystal lies 28 meV per atom above another structure of this formula, one from OQMD in space group P6_3/mmc."]}, "run_times": {"this_property": ["r²SCAN single point with independent-particle optics (3 atoms, 648 k-points, 53 bands, k·p interpolation between the k-points): 58 s on 4 vCPUs (Intel Xeon)."]}}